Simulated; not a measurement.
{"formula": "GaAl2CrS6", "space_group": "C2/c", "property": "lattice thermal conductivity", "of": {"temperature_K": 300}, "method": {"name": "the phonons' Boltzmann equation with three-phonon, four-phonon and isotope scattering but none by spins, and wave-like tunnelling between branches, on forces from r²SCAN", "program": "The DFT code, phono3py 4.13 and FourPhonon 1.3, with our own scripts for the force constants", "known_error": "In our test of r²SCAN near 300 K on 44 crystals that are bonded in three dimensions, it lay typically 13% above single crystals' measured values and 50% above polycrystals', and one in ten was off by a factor of 2. None of those was a metal or a magnet, or held hydrogen."}, "notes": ["The crystal is taken as perfectly ordered, and any mixing of its elements on one kind of site, as in a solid solution, would usually lower the conductivity, and greatly if their masses differ widely.", "The conductivity is a mean over directions, for the perfect lattice as it is at 0 K, whether or not that survives to this temperature.", "The force constants were fitted to the forces in 70 randomly displaced supercells, with Born charges found by perturbation theory with PBEsol+U, on the crystal as relaxed in that, with a U of 2.8 eV on Cr.", "The forces are those of the ferromagnetic state that was calculated, at 0 K. Heat that the spins carry is left out, and so is their scattering of phonons. That scattering would lower the lattice's part, above all where the spins are disordered. In our test at 300 K, MnF₂, MnO and MnTe, and NiO and Fe₂O₃ with a U, came out at 0.7 to 1.4 times their measured conductivities, but Cr₂O₃ at 3.4 times.", "The strongest bonds set the cubic forces' share, which says little of a loosely held atom.", "The carriers' medians are weighted by the heat that each mode carries, and that of the free path needn't be the product of the other two. These medians follow whichever modes still carry the heat, so more scattering can raise them.", "Branches are counted from the lowest at each wavevector.", "The phonons' mesh has 350 wavevectors, and a listed mode's share of the heat is that of all its equivalent wavevectors together. The modes nearest Γ also stand for the longer waves that the mesh misses, so their shares, and those of the lowest frequencies, depend on the mesh.", "Tunnelling between branches is in the conductivity, and is left out of the shares of the heat and of the medians.", "An element's sites are numbered in the order in which the structure lists them.", "The heat capacity and the diffusivity too are the vibrations' alone.", "Wavevectors q are in the reciprocal axes of the conventional cell.", "The remaining notes are on the crystal's structure and ground state.", "r²SCAN can choose the wrong magnetic order, or give one to a crystal that really has none."], "caution": "The crystal's structure or ground state is in some doubt; see the notes after the results.", "values": {"conductivity_W_per_m_K": 4.7, "conductivity_by_axis_W_per_m_K": {"a": 3.9, "b": 4.2, "c": 5.8}, "isotopically_pure_conductivity_W_per_m_K": 4.7, "conductivity_in_100_nm_grains_W_per_m_K": 2.6, "conductivity_by_axis_within_one_100_nm_grain_W_per_m_K": {"a": 2.2, "b": 2.3, "c": 3.2}, "frequency_below_which_heat_is_carried_in_100_nm_grains_cm-1": {"50%": 63, "90%": 200}, "percent_of_heat_by_the_lowest_three_branches_in_100_nm_grains": 73, "lattice_thermal_diffusivity_mm2_per_s": 2.5, "isochoric_heat_capacity_MJ_per_m3_K": 1.88, "heat_carriers": {"median_free_path_nm": 81, "median_speed_km_per_s": 3.8, "median_lifetime_ps": 20, "percent_of_heat_capacity_that_carries_half_the_heat": 0.33}, "frequency_below_which_heat_is_carried_cm-1": {"50%": 53, "90%": 124}, "percent_of_heat_by_frequency_cm-1": {"0 to 50": 45, "50 to 75": 35, "75 to 100": 7, "100 to 125": 3, "125 to 150": 2, "150 to 175": 2, "175 to 200": 1, "200 to 225": 1, "over 225": 4}, "percent_of_heat_by_branch": {"1": 22, "2": 36, "3": 27, "4": 1, "5": 1, "6": 0, "7 to 60": 13}, "modes_that_carry_the_most_heat": [{"branch": 3, "at": "q = (0, 0, 1/7)", "equivalent_wavevectors": 2, "frequency_cm-1": 54, "speed_km_per_s": 6.7, "lifetime_ps": 32, "percent_of_heat": 4.6}, {"branch": 2, "at": "q = (0, 1/5, 0)", "equivalent_wavevectors": 2, "frequency_cm-1": 27, "speed_km_per_s": 4.3, "lifetime_ps": 90, "percent_of_heat": 4.1}, {"branch": 2, "at": "q = (0, 0, 1/7)", "equivalent_wavevectors": 2, "frequency_cm-1": 33, "speed_km_per_s": 4.1, "lifetime_ps": 74, "percent_of_heat": 3.9}, {"branch": 3, "at": "q = (0, 1/5, 0)", "equivalent_wavevectors": 2, "frequency_cm-1": 41, "speed_km_per_s": 6.5, "lifetime_ps": 37, "percent_of_heat": 3.8}, {"branch": 3, "at": "q = (1/5, 0, 0)", "equivalent_wavevectors": 2, "frequency_cm-1": 38, "speed_km_per_s": 6.3, "lifetime_ps": 42, "percent_of_heat": 3.7}, {"branch": 3, "at": "q = (1/5, 0, −1/7)", "equivalent_wavevectors": 2, "frequency_cm-1": 61, "speed_km_per_s": 6.8, "lifetime_ps": 26, "percent_of_heat": 3.2}, {"branch": 2, "at": "q = (0, 1/5, 1/7)", "equivalent_wavevectors": 4, "frequency_cm-1": 40, "speed_km_per_s": 4.1, "lifetime_ps": 39, "percent_of_heat": 3.1}, {"branch": 3, "at": "q = (1/5, 1/5, 0)", "equivalent_wavevectors": 4, "frequency_cm-1": 55, "speed_km_per_s": 6.2, "lifetime_ps": 18, "percent_of_heat": 2.9}], "heat_capacity_weighted_anharmonic_linewidth_percent_of_frequency": 2.0, "cubic_forces_at_classical_thermal_displacements_percent_of_harmonic": 17, "four_phonon_percent_of_heat_carrying_phonons_scattering": 10, "tunnelling_percent_of_conductivity": 7}, "structure": {"cell": {"a": 11.689, "b": 10.721, "c": 6.199, "beta": 100.99}, "sites": [["Ga", "4e", 0, 0.2355, 0.25], ["Al", "8f", 0.1871, 0.0927, 0.7997], ["Cr", "4e", 0, 0.5885, 0.25], ["S", "8f", 0.1106, 0.4149, 0.1216], ["S", "8f", 0.1201, 0.2632, 0.6064], ["S", "8f", 0.1309, 0.0853, 0.124]], "relaxed_in": "r²SCAN", "starting_structure": "a calculated one from the Alexandria database"}, "ground_state": {"method": "r²SCAN", "program": "dft", "energy_above_hull_meV_per_atom": 82, "magnetic_order": "ferromagnetic", "kind_of_order_is_decided_in_this_method": false}, "notes_on_the_results": {"notes": ["The conductivity would be 12% higher without four-phonon scattering, and unchanged in the relaxation-time approximation.", "Our own correction for the longest sound waves, which phono3py's mesh samples poorly, gives 20% of the conductivity.", "The grains' walls are taken to scatter every phonon. The conductivity in grains includes 0.33 W/(m K) of tunnelling, which was calculated again with the walls' scattering added to the modes' widths. The values by axis within one grain include tunnelling.", "Tunnelling isn't calculated again for the mean values without four-phonon scattering and with one isotope of each element, but is held at 0.33 W/(m K).", "By the fitted force constants, the lowest optical mode at Γ is 85 cm⁻¹, with 67% of its kinetic energy on Ga and 22% on S (12% on S3); and the lowest mode of the waves that double the cell, at q = (1/2, 1/2, 0), is 65 cm⁻¹, with 42% of its kinetic energy on S (19% on S1 and 14% on S2), 29% on Ga, 15% on Cr and 14% on Al. A mode can be low because its atoms are heavy, so these shares needn't show which atom is held most loosely.", "A separate calculation of its harmonic spectrum, by frozen waves, found no imaginary mode at its own wavevectors.", "The remaining notes are on the crystal's structure and ground state.", "The magnetic order is undecided, since the lowest states are too close to rank with confidence.", "Without a U, the gap in r²SCAN of a compound with moments on an open d shell can be several times too narrow."]}, "run_times": {"this_property": ["Drawing of randomly displaced supercells: 2 s on 4 vCPUs (Intel Xeon).", "r²SCAN single point, 74 runs (spin-polarised): from 9 s (60 atoms, 6 k-points) to 2.6 min (100 atoms, 2×2×2 k-mesh) on 16 vCPUs, summing to 40 min.", "PBEsol+U single point (20 atoms, 30 k-points, spin-polarised): 14 s on 4 vCPUs (Intel Xeon).", "PBEsol+U single point (20 atoms, 108 k-points, spin-polarised): 15 s on 16 vCPUs (Intel Xeon).", "PBEsol+U relaxation (20 atoms, 30 k-points, spin-polarised, 6 steps): 8 s on 16 vCPUs (Intel Xeon).", "PBEsol+U single point with band energies, 3 runs (20 atoms, 108 k-points, spin-polarised): from 8 s (bands at 15 k-points) to 30 s (bands at 118 k-points) on 16 vCPUs, summing to 52 s.", "PBEsol+U DFPT permittivity and Born charges with their ground state (20 atoms, 64 k-points, further k-points of its own for the field's response, spin-polarised): 87 s on 16 vCPUs (Intel Xeon).", "phono3py and FourPhonon, phonon Boltzmann transport with three-phonon scattering and randomly sampled four-phonon processes, after a fit of force constants to given forces (20 atoms, 350 three-phonon q-points): 3.9 min on 16 vCPUs (AMD EPYC).", "Together these used 12 vCPU-hours."]}}